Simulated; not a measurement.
{"material": "amorphous Si₀.₈Ta₀.₂O₁.₈N₀.₂ on GaN", "family": "amorphous insulators on GaN and silicon carbide", "design": {"channel": "GaN", "host": "Si", "guest": "Ta", "share": 0.2, "nitrogen": 0.1}, "what": "one cell of amorphous Si₀.₈Ta₀.₂O₁.₈N₀.₂", "formula": "Ta8N8O72Si32", "method": "Quenched from the melt with the learned potential PET-MAD, which also gave the vibrations, and relaxed with its cell in r²SCAN (our DFT code). The gap with vibrations is from one snapshot, so its difference from the gap at rest is noisy. A gap is at Γ. It passes over one filled level for every 20 anions, and up to as many empty ones that are spread over fewer than ten atoms. The optical permittivity is from r²SCAN in VASP.", "check_against_measurements": {"summary": "Barriers for holes were compared with 18 photoemission values from three groups, mostly of simple oxides on GaN. A change of insulator within one group's values was 0.63 eV off, against 1.03 eV for predicting no change, but among the metal oxides alone it was hardly better than predicting no change. Barriers for electrons failed the same check (1.6 eV off, no better than no change), and oxynitrides, the interface's own dipole and the other properties are unchecked.", "properties": {"barrier for holes": {"bar": "missed, with an error in a change of 0.63 eV, where 0.5 was allowed and predicting no change gives 1.03", "least_change_taken_as_resolved": "0.65 eV"}}, "failed": {"barrier for electrons": "an error in a change of 1.63 eV, against a bar of 0.50 and 1.60 for predicting no change"}}, "known_limit": "Against 12 measured cases on GaN and SiC, ten of this method's conduction edges were within about 0.8 eV, as often high as low. MgO's was about 3 eV too low, and that of an oxide of Al and Ti 1.5 eV too high. So a change in the barrier for electrons between insulators was no better than predicting none.", "caveats": ["By our own rule, a cell is partly crystallised if its cations' strongest Bragg peak is over half a perfect crystal's. Glassy ones have 0.15 to 0.4 of it, and some lie between.", "The hybrid's gaps of these glasses can miss those of real films by about 2 eV either way. Silica's is 9.9 eV against a measured 8.9 (Afanas'ev and Stesmans, 2000), and MgO's barriers on GaN are 2.3 eV for holes and 0.1 for electrons, against a measured 1.2 and 2.8 (Supardan and colleagues, 2019)."], "quench_ps": 13.8, "partly_crystallised": false, "density_g_cm3": 3.397, "optical_permittivity_zz": 2.624, "gap_ev": {"r2scan": 4.407, "hse06": 5.562, "dielectric_dependent_pbe0": 7.563, "dielectric_dependent_pbe0_with_vibrations": 7.161}, "cations": {"Si": {"anions_around": 4.031, "median_bond_angstrom": 1.631}, "Ta": {"anions_around": 5.375, "median_bond_angstrom": 1.936}}, "largest_force_left_ev_angstrom": 0.028, "structure_from_learned_potential": {"lattice_angstrom": [[12.211, 0.0, 0.0], [0.0, 12.211, 0.0], [0.0, 0.0, 12.211]], "sites_fractional": [["O", 0.8922, 0.0601, 0.0697], ["Si", 0.0461, 0.3471, 0.1018], ["Ta", 0.9775, 0.7507, 0.1055], ["Si", 0.4027, 0.132, 0.6637], ["O", 0.5269, 0.0931, 0.3291], ["O", 0.7511, 0.9629, 0.2796], ["O", 0.1365, 0.3712, 0.0096], ["O", 0.7836, 0.7777, 0.3891], ["O", 0.3078, 0.4624, 0.6376], ["Si", 0.2852, 0.9001, 0.6977], ["O", 0.0176, 0.0468, 0.5292], ["Si", 0.1134, 0.4023, 0.3336], ["O", 0.2693, 0.3786, 0.8449], ["N", 0.6549, 0.1239, 0.8934], ["Ta", 0.7003, 0.2229, 0.7731], ["Si", 0.5659, 0.6646, 0.6337], ["O", 0.7797, 0.4341, 0.9463], ["Si", 0.2679, 0.6017, 0.3523], ["O", 0.3302, 0.456, 0.0463], ["Si", 0.5566, 0.1628, 0.2139], ["O", 0.6297, 0.9744, 0.7371], ["O", 0.1677, 0.5183, 0.3611], ["O", 0.5825, 0.7735, 0.7045], ["O", 0.5277, 0.7751, 0.9253], ["O", 0.0875, 0.8113, 0.9993], ["O", 0.9259, 0.3894, 0.0568], ["Ta", 0.7357, 0.0846, 0.0321], ["O", 0.0895, 0.7779, 0.2137], ["Ta", 0.5667, 0.7351, 0.0684], ["N", 0.5129, 0.4386, 0.5618], ["O", 0.4947, 0.4399, 0.1814], ["O", 0.0325, 0.1637, 0.3643], ["Si", 0.1688, 0.7493, 0.5204], ["O", 0.7773, 0.8249, 0.7832], ["O", 0.4676, 0.6233, 0.0884], ["O", 0.4805, 0.2844, 0.4055], ["O", 0.1737, 0.9074, 0.7827], ["O", 0.7176, 0.8699, 0.5714], ["Si", 0.84, 0.8718, 0.3134], ["Ta", 0.0863, 0.9263, 0.9032], ["O", 0.671, 0.7925, 0.1772], ["O", 0.3678, 0.8232, 0.7741], ["O", 0.3229, 0.1269, 0.3996], ["Si", 0.6098, 0.4048, 0.2353], ["Si", 0.5616, 0.0458, 0.8239], ["O", 0.9283, 0.6047, 0.1087], ["Si", 0.9546, 0.1512, 0.4707], ["Si", 0.9821, 0.3931, 0.5372], ["Ta", 0.1849, 0.1359, 0.3302], ["O", 0.6103, 0.4453, 0.3604], ["O", 0.626, 0.685, 0.5155], ["O", 0.4603, 0.421, 0.7762], ["O", 0.8801, 0.7739, 0.9795], ["Si", 0.681, 0.8608, 0.6989], ["O", 0.4768, 0.1302, 0.549], ["O", 0.9422, 0.9336, 0.857], ["Si", 0.2631, 0.3636, 0.9756], ["Si", 0.3588, 0.9024, 0.102], ["O", 0.6479, 0.3539, 0.7205], ["O", 0.586, 0.8591, 0.3868], ["O", 0.6827, 0.2993, 0.4952], ["O", 0.6945, 0.635, 0.0333], ["Si", 0.3408, 0.3748, 0.7335], ["Si", 0.8567, 0.3123, 0.9591], ["O", 0.6274, 0.2733, 0.2287], ["Si", 0.6774, 0.7971, 0.4664], ["Si", 0.7826, 0.2211, 0.5314], ["N", 0.4854, 0.8601, 0.1412], ["O", 0.963, 0.2242, 0.9428], ["O", 0.9314, 0.5117, 0.5754], ["O", 0.4379, 0.6362, 0.6159], ["O", 0.2527, 0.8172, 0.5983], ["O", 0.8816, 0.8196, 0.1983], ["O", 0.6181, 0.5654, 0.7061], ["O", 0.7724, 0.2369, 0.0345], ["Si", 0.0531, 0.5448, 0.6424], ["Si", 0.0458, 0.9437, 0.4466], ["N", 0.6234, 0.0639, 0.1427], ["O", 0.357, 0.0311, 0.0698], ["O", 0.2301, 0.1402, 0.1863], ["O", 0.3237, 0.5813, 0.2313], ["O", 0.3456, 0.2536, 0.6798], ["Si", 0.398, 0.5206, 0.1398], ["O", 0.3306, 0.845, 0.984], ["Si", 0.3338, 0.1554, 0.1031], ["Si", 0.4236, 0.8523, 0.8872], ["O", 0.0455, 0.5827, 0.7636], ["Si", 0.3964, 0.5226, 0.5589], ["N", 0.916, 0.2672, 0.5493], ["Si", 0.9955, 0.1363, 0.0358], ["O", 0.4397, 0.2023, 0.1663], ["O", 0.7456, 0.9384, 0.9663], ["O", 0.7414, 0.1569, 0.6428], ["O", 0.3583, 0.5543, 0.4379], ["Si", 0.1855, 0.8382, 0.2906], ["O", 0.4764, 0.9745, 0.892], ["O", 0.094, 0.4139, 0.6086], ["Si", 0.5607, 0.447, 0.6942], ["O", 0.9368, 0.9313, 0.3738], ["O", 0.1298, 0.6319, 0.5655], ["O", 0.2768, 0.8708, 0.1989], ["O", 0.8239, 0.2823, 0.8276], ["Ta", 0.6058, 0.9166, 0.2415], ["O", 0.8232, 0.1265, 0.4452], ["O", 0.7169, 0.4612, 0.1774], ["Si", 0.8316, 0.8644, 0.8971], ["O", 0.0748, 0.4159, 0.2077], ["O", 0.0378, 0.2168, 0.1333], ["Si", 0.5722, 0.366, 0.4599], ["O", 0.3066, 0.2403, 0.0065], ["O", 0.0622, 0.8298, 0.5107], ["O", 0.5083, 0.146, 0.7533], ["Ta", 0.7959, 0.5264, 0.0648], ["O", 0.1935, 0.2963, 0.3452], ["O", 0.0939, 0.056, 0.9882], ["Si", 0.4495, 0.1565, 0.4246], ["N", 0.3286, 0.0235, 0.676], ["O", 0.0047, 0.3916, 0.4056], ["N", 0.1514, 0.9639, 0.3538], ["N", 0.2248, 0.7348, 0.3847]]}, "structure_after_r2scan": {"lattice_angstrom": [[12.522, 0.099, 0.235], [0.099, 11.654, -0.347], [0.235, -0.347, 12.11]], "sites_fractional": [["O", 0.8762, 0.0451, 0.0563], ["Si", 0.0408, 0.3175, 0.1147], ["Ta", 0.9909, 0.7509, 0.0949], ["Si", 0.4028, 0.1304, 0.6745], ["O", 0.5246, 0.0811, 0.3291], ["O", 0.75, 0.965, 0.2944], ["O", 0.1422, 0.3622, 0.0431], ["O", 0.7851, 0.7623, 0.3707], ["O", 0.2981, 0.4748, 0.6589], ["Si", 0.2873, 0.8943, 0.7061], ["O", 0.0083, 0.0741, 0.5288], ["Si", 0.1206, 0.4036, 0.3406], ["O", 0.2619, 0.3856, 0.864], ["N", 0.6427, 0.1324, 0.9011], ["Ta", 0.6911, 0.2178, 0.7684], ["Si", 0.5559, 0.6708, 0.6231], ["O", 0.8136, 0.4309, 0.9356], ["Si", 0.272, 0.6018, 0.3484], ["O", 0.3295, 0.458, 0.063], ["Si", 0.5544, 0.1591, 0.2182], ["O", 0.6518, 0.9853, 0.7382], ["O", 0.1767, 0.5208, 0.3077], ["O", 0.5693, 0.7946, 0.6858], ["O", 0.5367, 0.7603, 0.9109], ["O", 0.0974, 0.7621, 0.9789], ["O", 0.9307, 0.3668, 0.0635], ["Ta", 0.729, 0.0796, 0.0269], ["O", 0.0958, 0.7754, 0.2055], ["Ta", 0.5791, 0.73, 0.0537], ["N", 0.4972, 0.4369, 0.5718], ["O", 0.5055, 0.4311, 0.1716], ["O", 0.0436, 0.1896, 0.3672], ["Si", 0.1751, 0.7668, 0.521], ["O", 0.761, 0.7935, 0.7737], ["O", 0.4848, 0.6122, 0.0732], ["O", 0.4806, 0.2791, 0.4101], ["O", 0.168, 0.8855, 0.7717], ["O", 0.7273, 0.8599, 0.563], ["Si", 0.8424, 0.8711, 0.3121], ["Ta", 0.0511, 0.8466, 0.8568], ["O", 0.6826, 0.7949, 0.1608], ["O", 0.3633, 0.8078, 0.7759], ["O", 0.3239, 0.1189, 0.4007], ["Si", 0.6125, 0.4067, 0.2358], ["Si", 0.5621, 0.0445, 0.8269], ["O", 0.9336, 0.6036, 0.1043], ["Si", 0.9573, 0.1837, 0.4681], ["Si", 0.979, 0.4343, 0.5667], ["Ta", 0.1915, 0.1389, 0.3331], ["O", 0.5925, 0.4574, 0.362], ["O", 0.6281, 0.6716, 0.5076], ["O", 0.4497, 0.4371, 0.7907], ["O", 0.8987, 0.783, 0.9597], ["Si", 0.6837, 0.857, 0.6903], ["O", 0.4684, 0.119, 0.5521], ["O", 0.9204, 0.9221, 0.8142], ["Si", 0.263, 0.361, 0.9938], ["Si", 0.37, 0.889, 0.107], ["O", 0.6377, 0.3611, 0.7352], ["O", 0.5907, 0.8488, 0.3873], ["O", 0.6798, 0.3225, 0.4933], ["O", 0.7106, 0.6265, 0.0229], ["Si", 0.335, 0.3858, 0.751], ["Si", 0.8644, 0.294, 0.9536], ["O", 0.6295, 0.2688, 0.2377], ["Si", 0.6825, 0.7845, 0.4566], ["Si", 0.7814, 0.248, 0.5263], ["N", 0.494, 0.8492, 0.1455], ["O", 0.9619, 0.1962, 0.9255], ["O", 0.9289, 0.5686, 0.5819], ["O", 0.4309, 0.6484, 0.6043], ["O", 0.271, 0.8231, 0.588], ["O", 0.8944, 0.8365, 0.19], ["O", 0.6011, 0.578, 0.7065], ["O", 0.7723, 0.2362, 0.0325], ["Si", 0.0351, 0.6082, 0.6575], ["Si", 0.0382, 0.9563, 0.452], ["N", 0.6233, 0.0552, 0.1432], ["O", 0.3709, 0.0214, 0.0732], ["O", 0.2346, 0.1411, 0.1867], ["O", 0.3595, 0.5962, 0.2448], ["O", 0.3479, 0.2596, 0.6902], ["Si", 0.4143, 0.5216, 0.1406], ["O", 0.3476, 0.8214, 0.9895], ["Si", 0.342, 0.1518, 0.1073], ["Si", 0.429, 0.8359, 0.8832], ["O", 0.0227, 0.7018, 0.7612], ["Si", 0.3813, 0.5247, 0.5674], ["N", 0.9079, 0.3073, 0.5514], ["Si", 0.9892, 0.0966, 0.0108], ["O", 0.4406, 0.2028, 0.176], ["O", 0.732, 0.9259, 0.9507], ["O", 0.7378, 0.1683, 0.6244], ["O", 0.3282, 0.5409, 0.4505], ["Si", 0.184, 0.8387, 0.2867], ["O", 0.4791, 0.9639, 0.8834], ["O", 0.0567, 0.4671, 0.6731], ["Si", 0.5484, 0.4527, 0.7032], ["O", 0.9314, 0.92, 0.391], ["O", 0.1317, 0.6514, 0.5747], ["O", 0.2833, 0.8687, 0.204], ["O", 0.8164, 0.2596, 0.8233], ["Ta", 0.6125, 0.9136, 0.2449], ["O", 0.8347, 0.159, 0.4295], ["O", 0.7194, 0.4607, 0.1795], ["Si", 0.8244, 0.8548, 0.8767], ["O", 0.0435, 0.3721, 0.239], ["O", 0.0401, 0.1773, 0.1115], ["Si", 0.5639, 0.3731, 0.4608], ["O", 0.3177, 0.2349, 0.0096], ["O", 0.0731, 0.8556, 0.5289], ["O", 0.511, 0.1453, 0.754], ["Ta", 0.8075, 0.5195, 0.0664], ["O", 0.2111, 0.3043, 0.3544], ["O", 0.061, 0.988, 0.9625], ["Si", 0.4459, 0.1482, 0.4291], ["N", 0.3286, 0.0245, 0.7014], ["O", 0.053, 0.4254, 0.4541], ["N", 0.1402, 0.97, 0.3526], ["N", 0.2203, 0.7389, 0.3829]]}, "run_times": ["r²SCAN and HSE06 on the channel's crystal in our DFT code (4 atoms): 11 s on 16 vCPUs (Intel Xeon).", "melt, quench and vibrations of the glass with PET-MAD, 6 runs (120 atoms): 2,368 to 2,620 s each on 4 vCPUs (AMD EPYC).", "r²SCAN relaxation of the glass in our DFT code, 6 runs (120 atoms): 159 to 442 s each on 16 vCPUs (AMD EPYC, Intel Xeon).", "levels of the glass in our DFT code, once with HSE06 and twice with dielectric-dependent PBE0, 6 runs (120 atoms): 275 to 693 s each on 16 vCPUs (AMD EPYC, Intel Xeon).", "melt and quench of the insulator on the channel with PET-MAD, 10 runs (296 atoms): 1,007 to 1,860 s each on 16 vCPUs (AMD EPYC, Intel Xeon).", "r²SCAN relaxation of the stack in our DFT code, 10 runs (386 atoms): 314 to 884 s each on 16 vCPUs (AMD EPYC, Intel Xeon)."]}